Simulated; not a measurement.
{"formula": "Y3S2", "space_group": "R-3m", "property": "magnetic moments under pressure", "method": {"name": "r²SCAN, from cells of slightly less and more volume with the shape and atoms relaxed, at 0 K", "program": "dft", "known_error": "In our tests of r²SCAN on three strongly magnetic metals, the net moment's fall with pressure was within 12% of the measured one in two of them, but three times too small in YFe₂, and in 29 crystals whose d ln m/d ln V was 1 or more, another meta-GGA found no magnetic order in half, and typically differed by a factor of two in the rest."}, "notes": ["The remaining notes are on the crystal's structure and ground state.", "r²SCAN can give a metal moments that are too large, or that the real one lacks, and can choose the wrong order."], "structure": {"cell": {"a": 3.83, "c": 28.496}, "sites": [["Y", "3a", 0, 0, 0], ["Y", "6c", 0, 0, 0.2172], ["S", "6c", 0, 0, 0.3906]], "relaxed_in": "r²SCAN", "starting_structure": "a calculated one from the Alexandria database"}, "values": {"log_moment_slope_with_log_volume": -0.33, "hydrostatic_bulk_modulus_GPa": 76.6}, "ground_state": {"method": "r²SCAN", "program": "dft", "energy_above_hull_meV_per_atom": 0, "magnetic_order": "ferromagnetic", "kind_of_order_is_decided_in_this_method": false}, "notes_on_the_results": {"notes": ["With 2% less and more volume (steps of 0.02 in ln V), and the shape and atoms relaxed, in the same magnetic order, the pressure changes by +1.60 and −1.47 GPa, which is a bulk modulus of 76.6 GPa. Each 1% of volume changes a by 0.35% and c by 0.29%.", "The integral of the spin density's size, which is 0.27 μB per atom, changes by +0.68% when squeezed and by −0.64% when stretched, so d ln m/d ln V is −0.33. The net moment changes by +0.007 and −0.006 μB per formula unit."]}, "run_times": {"this_property": ["r²SCAN relaxation in a fixed cell, 5 runs (5 atoms, 784 k-points, spin-polarised): from 8 s (2 steps) to 15 s (4 steps) on 16 vCPUs, summing to 52 s."]}}